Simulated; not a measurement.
{"step": "C2H5* → C2H4* + H*", "face": "TiSi(210)", "about": "Part of a network of reactions for the thermal atomic layer deposition of TiSi on itself. The slab was cut from the crystal at rev-vdW-DF2's lattice (a = 6.520, b = 3.632, c = 4.994 Å), and is 8.2 Å thick, with its lowest 56% of atoms held and Si outermost. In rev-vdW-DF2 it had the lowest surface energy of 38 endings of 9 low-index faces that aren't polar, each in its smallest cell, at chemical potentials midway between those of the film's equilibria with its two neighbouring solids. In rev-vdW-DF2's tests of this slab with Cl, CO and an adatom, a finer k-mesh than the energies' moved an energy of adsorption by up to 0.005 eV (0.3%), a wider cell (where the site was the same) by 0.006 eV (0.4%), and more held layers by 0.03 eV (1.6%), where the percentages are of those energies' mean size.", "method": "Plane-wave PAW DFT in our DFT code. rev-vdW-DF2 made the structures and vibrations, from starts that learned potentials proposed, and r²SCAN+rVV10, optB88-vdW and RPBE are single points on those structures. optB88-vdW is close kin to rev-vdW-DF2, so their agreement shows little, and RPBE has no dispersion, so it binds large fragments too weakly. A star marks what is adsorbed. Each fragment is alone in its cell on a clean face, where a film that grows is crowded and rough. Energies are electronic, with no zero-point energy unless they say so. The slab is Ti32Si32, with its lowest 36 atoms held, in a cell of 0.97 nm² by 25 Å, with a dipole correction. Its k-mesh is 2×2 shifted for structures and 3×3 shifted for energies, which are extrapolated from a Gaussian smearing of 0.2 eV. Each energy had a search for lower electronic states. rev-vdW-DF2's also tested for a magnet, and the other methods have spin only where it found one. Wavenumbers are with the slab held still, so by the reduced mass the stretch of a bond to one of its atoms is too low, by up to about half where that atom is much the lighter. Reactants and products are each at their lowest found, and apart, from runs that aren't among those timed here. Atoms count as bonded within 1.22 times the sum of their covalent radii plus 0.1 Å, and hollows of different stacking aren't told apart.", "search": "The learned potential PET-MAD began 18 scans and 40 guesses with the bonds half made, and refined the lowest, which it also tried at 24 other places. Another learned potential climbed from 32 copies of the lowest tops. DFT tried 3 of the lowest paths, and a lower one may exist. Moves between sites and conformers are taken to be faster than the step. One calculator jumped between all these structures, which is the likely cause of any warning on its trajectory's energy.", "known_errors": ["Against 15 barriers of small molecules on Ru, Rh, Ir and NiAl, derived from measurements (three are those of functionals that match molecular beams, one of them RPBE), the mean absolute error was 0.41 eV (46% of the mean size) in rev-vdW-DF2, 0.50 (55%) in r²SCAN+rVV10, 0.35 (39%) in optB88-vdW and 0.16 (18%) in RPBE. On average rev-vdW-DF2 put the 7 from the gas 0.56 eV (77%) too low, the 5 splittings on the surface 0.29 eV (31%) too low and the 3 recombinations 0.28 eV (22%) too high. In rev-vdW-DF2, 29 differences between them of over 0.2 eV (0.87 on average) were 58% off, and 86% had the right sign. So rev-vdW-DF2 missed our pass mark (0.2 eV and 25%, with differences under 50% off and 85% right in sign). RPBE met it. Trends between faces are barely tested. No measured case had a halogen, a precursor or a large ligand, or was on Mo or a silicide.", "A random 162 steps were searched again on PET-MAD alone, about three times as hard and from another seed. In rev-vdW-DF2 its top was over 0.1 eV lower (about 14% of a typical barrier) in 24, and that much higher in 11. Only 10 of the lower ones were converged saddles that lead to the products, and those were at most 0.5 eV lower.", "As a test of the program alone, VASP made r²SCAN+rVV10 single points on the same structures for 1099 steps of smaller fragments without spin. Its barriers differed from our DFT code's by a mean 0.004 eV (0.6% of their mean size), and by at most 0.03."], "outcome": "The top is a saddle that was converged on DFT's forces, with a negative curvature along its mode. DFT relaxations from its two sides gave the structures before and after it. Those could stop at 0.05 eV/Å, so either may be a shelf and no true minimum.", "top_above_the_reactants_eV": {"rev-vdW-DF2": 0.63, "r²SCAN+rVV10": 0.71, "optB88-vdW": 0.65, "RPBE": 0.76, "range": "0.13 eV, 19% of their mean size (0.08 eV without RPBE)"}, "reaction_energy_eV": {"rev-vdW-DF2": 0.29, "r²SCAN+rVV10": 0.32, "optB88-vdW": 0.34, "RPBE": 0.59, "range": "0.30 eV, 78% of their mean size (0.05 eV without RPBE)", "signs": "agree"}, "rates": {"about": "By transition-state theory, at kT/h over the highest in free energy of the top and the two sides, with no tunnelling, diffusion or count of equivalent paths. Where two fragments meet, a constant is per site, and is to be multiplied by both coverages. The adsorbate's atoms vibrate harmonically on a rigid slab, with imaginary modes and those under 50 cm⁻¹ raised to that, which understates the entropy of what is loosely bound.", "°C": [200, 300, 400], "forward": {"rev-vdW-DF2_zero_point_change_to_the_top_eV": -0.15, "rev-vdW-DF2_prefactor_over_the_top_at_300_°C_per_s": "7.8e+12", "log10_rate_constant_per_s": {"rev-vdW-DF2": [7.7, 8.7, 9.4], "r²SCAN+rVV10": [6.9, 8.0, 8.8], "optB88-vdW": [7.5, 8.5, 9.2], "RPBE": [6.4, 7.6, 8.4], "range": [1.3, 1.1, 1.0], "range_without_RPBE": [0.8, 0.7, 0.6]}}, "backward": {"rev-vdW-DF2_zero_point_change_to_the_top_eV": 0.02, "rev-vdW-DF2_prefactor_over_the_top_at_300_°C_per_s": "4.0e+13", "log10_rate_constant_per_s": {"rev-vdW-DF2": [9.7, 10.4, 10.9], "r²SCAN+rVV10": [9.2, 10.0, 10.6], "optB88-vdW": [10.0, 10.7, 11.2], "RPBE": [11.6, 12.0, 12.3], "range": [2.4, 2.0, 1.7], "range_without_RPBE": [0.8, 0.7, 0.6]}}}, "in_rev-vdW-DF2": {"apart": {"C2H5*": "C to 1 Si and 1 Ti; H to 1 Ti", "C2H4*": "C to 1 Si and 2 Ti; H to 1 Ti; C to 1 Ti", "H*": "H to 1 Si and 2 Ti"}, "along_the_path": {"before": {"eV_against_the_top_on_the_structures_mesh": -0.64, "parting_C4–H5_Å": 1.1, "bonded": "C to 1 Si and 1 Ti; H to 1 Ti"}, "top": {"eV_against_the_top_on_the_structures_mesh": 0.0, "parting_C4–H5_Å": 1.58, "bonded": "C to 1 Ti (×2); H to 1 Ti"}, "after": {"eV_against_the_top_on_the_structures_mesh": -0.18, "parting_C4–H5_Å": 2.33, "bonded": "C to 1 Ti (×2); H to 1 Si and 2 Ti"}}, "at_the_top": {"bonds_to_the_slab_Å": {"C1–Ti(s)": [2.38], "C4–Ti(s)": [2.52], "H5–Ti(s)": [1.84]}, "own_bonds_Å": {"C1–H2": 1.09, "C1–H3": 1.09, "C1–C4": 1.4, "C4–H6": 1.09, "C4–H7": 1.09}, "bader_charge_e": -0.46, "bader_charges_e": {"C1": -0.22, "H2": 0.03, "H3": 0.04, "C4": -0.1, "H5": -0.3, "H6": 0.04, "H7": 0.04}, "work_function_eV": {"clean": 4.59, "with_it": 4.28}, "d_band_centre_of_the_bonded_atoms_when_clean_eV": 0.99, "largest_move_of_a_slab_atom_Å": 0.23, "wavenumbers_cm-1": "768i 83 107 118 278 402 426 657 797 808 984 1084 1205 1222 1397 1436 1487 3007 3058 3090 3148", "structure_Å": "C1 0.00 0.00 2.16; H2 -1.03 -0.30 2.36; H3 0.25 1.04 2.36; C4 1.00 -0.98 2.12; H5 1.54 -1.31 0.67; H6 0.73 -2.02 2.30; H7 2.02 -0.71 2.42; Ti(s) 0.32 -0.24 -0.19"}}, "run_times": ["a search for a fragment's poses with the learned potential PET-MAD (71 atoms): 100 s on 16 vCPUs (AMD EPYC).", "a search for a step's saddles with the learned potential PET-MAD (71 atoms): 649 s on 16 vCPUs (Intel Xeon).", "rev-vdW-DF2 search for a saddle and its ends in our DFT code, with the learned potential PET-MAD choosing the steps (71 atoms): 1,929 s on 16 vCPUs (Intel Xeon).", "rev-vdW-DF2 relaxation of a slab in our DFT code (64 atoms): 52 s on 16 vCPUs (Intel Xeon).", "rev-vdW-DF2 single point on a slab in our DFT code, with a search for lower electronic states, 3 runs (64 to 71 atoms): 60 to 804 s each on 16 vCPUs (AMD EPYC, Intel Xeon).", "r²SCAN+rVV10 single point on a slab in our DFT code, with a search for lower electronic states, 2 runs (64 to 71 atoms): 146 to 346 s each on 16 vCPUs (AMD EPYC, Intel Xeon).", "optB88-vdW single point on a slab in our DFT code, with a search for lower electronic states, 2 runs (64 to 71 atoms): 33 to 72 s each on 16 vCPUs (AMD EPYC, Intel Xeon).", "RPBE single point on a slab in our DFT code, with a search for lower electronic states, 2 runs (64 to 71 atoms): 32 to 66 s each on 16 vCPUs (Intel Xeon).", "searches for saddles and their ends with a learned potential, and not DFT (71 atoms): 20 s on one shared H100.", "rev-vdW-DF2 force constants of an adsorbate by finite differences in our DFT code, 2 runs (71 atoms): 251 to 444 s each on 16 vCPUs (Intel Xeon)."]}